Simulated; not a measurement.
{"formula": "Pd5Ag5Au2", "space_group": "C2/m", "property": "electric field gradients and quadrupole couplings", "method": {"name": "r²SCAN", "program": "our DFT code", "known_error": "These runs use's own PAW data, which differ from the ground state's."}, "notes": ["The gradients are for atoms at rest. Vzz is the tensor's principal value of largest size. A coupling is the size of eQVzz/h, for the isotope's tabulated quadrupole moment Q (Stone, IAEA, INDC(NDS)-0833, 2021). A site's number counts its element's sites in the structure's order.", "Spin–orbit coupling is left out, which can move the gradients at and beside Au. In our tests it moved some heavy elements' by next to nothing, and Bi's in Bi₂Se₃ by over half."], "caution": "Some of these results are doubtful; see the notes after them.", "values": {"sites": {"Pd1": {"Vzz_1e21_V_per_m2": 1.23, "asymmetry": 0.16, "isotope": "105Pd", "quadrupole_coupling_size_MHz": 19.6, "highest_NQR_line_MHz": 5.85}, "Pd2": {"Vzz_1e21_V_per_m2": null}, "Pd3": {"Vzz_1e21_V_per_m2": null}, "Ag1": {"Vzz_1e21_V_per_m2": 2.07, "asymmetry": 0.24}, "Ag2": {"Vzz_1e21_V_per_m2": 1.0, "asymmetry": 0.25}, "Ag3": {"Vzz_1e21_V_per_m2": -1.7, "asymmetry": 0.52}, "Au": {"Vzz_1e21_V_per_m2": -4.39, "asymmetry": 0.54, "Vzz_axis": "at 24° to its shortest bond (to Pd)", "isotope": "197Au", "quadrupole_coupling_size_MHz": 58.1, "highest_NQR_line_MHz": 30.4}}}, "structure": {"cell": {"a": 11.948, "b": 4.04, "c": 8.991, "beta": 116.13}, "sites": [["Pd", "2a", 0, 0, 0], ["Pd", "4i", 0.1683, 0, 0.5007], ["Pd", "4i", 0.2503, 0, 0.2529], ["Ag", "2d", 0, 0.5, 0.5], ["Ag", "4i", 0.3342, 0, 0.9996], ["Ag", "4i", 0.4134, 0, 0.7482], ["Au", "4i", 0.0835, 0, 0.7481]], "relaxed_in": "r²SCAN", "starting_structure": "a calculated one from the Alexandria database"}, "ground_state": {"method": "r²SCAN", "program": "our DFT code", "energy_above_hull_meV_per_atom": 6, "magnetic_order": "none"}, "notes_on_the_results": {"notes": ["In 10²¹ V/m², Vzz comes out as −0.57 (asymmetry 0.54) at Pd2 and +0.19 (asymmetry 0.79) at Pd3. That isn't given as a value, since it changes much with the k-points.", "At Au, a coarser mesh of k-points changes the gradient by 7%.", "By Löwdin's projections in our DFT code, Au's d orbitals hold 9.78 electrons, and dxy + dx²−y² − (dxz + dyz)/2 − dz² is +0.01, with z along the axis of Vzz. These counts move charge from anions to cations, so they compare only between sites with like neighbours, and to about 0.03 electron. A positive imbalance makes Vzz more positive, but uneven p orbitals, which aren't counted, often outweigh it.", "The gradient at Pd1 is what is left of large parts that cancel. In our repeats of gradients over 0.3 × 10²¹ V/m² that passed our other checks, our DFT code's and VASP's sizes differed by over a quarter at 3 of 36 sites of Pd.", "The gradient at Au is less sure than the known error says. Those of linear gold(I) were 11 to 38% too small, and those of square-planar gold(III) up to 1.9 mm/s off, most of all where the measured one is near zero.", "At Pd1, Ag1, Ag2 and Ag3, a coarser mesh of k-points may change the gradient by up to a quarter, or by 0.04 × 10²¹ V/m² where it is small."]}, "run_times": {"this_property": ["Our DFT code, r²SCAN single point with electric field gradients (12 atoms, 960 k-points): 66 s on 16 vCPUs (Intel Xeon).", "Our DFT code, r²SCAN single point with electric field gradients on a coarser k-mesh as a check (12 atoms, 480 k-points): 38 s on 4 vCPUs (Intel Xeon).", "Our DFT code, r²SCAN single point (12 atoms, 480 k-points): 29 s on 16 vCPUs (AMD EPYC).", "Together these used 28 vCPU-minutes."]}}